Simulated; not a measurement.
{"formula": "InS", "space_group": "I4/mmm", "property": "band gap under pressure", "method": {"name": "r²SCAN, from cells of slightly less and more volume with the shape and atoms relaxed, at 0 K", "program": "dft", "known_error": "In our tests of r²SCAN on nine mostly stiff crystals without moments, the gap's dE/d ln V was on average 1.0 eV from the measured one and its dE/dP 7 meV per GPa, though a soft crystal's error per GPa can be many times that."}, "caution": "Some of these results are doubtful; see the notes after them.", "structure": {"cell": {"a": 3.98, "c": 11.274}, "sites": [["In", "4e", 0, 0, 0.1239], ["S", "4e", 0, 0, 0.3481]], "relaxed_in": "r²SCAN", "starting_structure": "a calculated one from the Materials Cloud three-dimensional crystals database, as copied in the data set Massive Atomic Diversity"}, "values": {"gap_slope_with_pressure_meV_per_GPa": -25.9, "gap_slope_with_log_volume_eV": 1.72, "least_direct_gap_slope_with_log_volume_eV": -4.49, "hydrostatic_bulk_modulus_GPa": 66.5}, "ground_state": {"method": "r²SCAN", "program": "dft", "energy_above_hull_meV_per_atom": 44, "band_gap_eV": 0.3, "magnetic_order": "none"}, "notes_on_the_results": {"notes": ["With 1% less and more volume (steps of 0.01 in ln V), and the shape and atoms relaxed, the pressure changes by +0.68 and −0.65 GPa, which is a bulk modulus of 66.5 GPa. Each 1% of volume changes a by 0.37% and c by 0.26%.", "The r²SCAN gap changes by −18 meV when squeezed and by +17 meV when stretched, so dE/d ln V is 1.72 eV and dE/dP is −25.9 meV per GPa.", "The least direct gap changes by +46 meV when squeezed and by −44 meV when stretched, so its dE/d ln V is −4.49 eV and its dE/dP is 67.5 meV per GPa.", "Its elastic constants didn't settle whether the structure is mechanically stable, and these results are for it with its symmetry kept.", "The remaining notes are on the crystal's structure and ground state.", "The crystal lies 44 meV per atom above another structure of this formula, one built by analogy with a form of InSe, in space group P6_3/mmc.", "Another structure of this formula, a measured one (COD 1540925) in space group Pnnm, lies 39 meV per atom below the crystal.", "In r²SCAN, a gap as narrow as this crystal's is often half the real one, or less."]}, "run_times": {"this_property": ["r²SCAN relaxation in a fixed cell, 5 runs (4 atoms, 400 k-points): from 6 s (1 step) to 24 s (5 steps) on 4 vCPUs, summing to 67 s.", "r²SCAN single point with band energies, 3 runs (4 atoms, 243 k-points, bands at 129 k-points): 3 to 6 s each on 4 vCPUs, summing to 12 s.", "Together these used 5.3 vCPU-minutes."]}}